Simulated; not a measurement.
{"series": "The ions of W(C6H6)(CO)ₙ, in the gas", "what_changes": "the number of CO ligands, n", "about": "These values are gathered from the members' own records, and the series may have further members that aren't given here. A pair of members is compared in the methods that have both. The methods disagree on it if two put it in opposite orders, each by more than any stated margin, and it's otherwise too close to tell if one is within that margin. Signs are counted likewise. A percentage is null where the mean size is within the margin. Agreement between methods doesn't show that they're right.", "quantities": [{"quantity": "the vertical ionisation energy, in eV", "methods_and_checks": ["Single points in PySCF, in a triple-zeta basis with diffuse functions (quadruple zeta for CCSD(T)), on ωB97X-D3(BJ) structures, with a shared spin–orbit shift and, unless the value is vertical, zero-point energy. A member may never have been made. The check that follows covers only the members that are marked as within it. On 24 measured vertical ionisation energies of transition metals' compounds (d⁰ and d¹⁰ halides and oxides, metallocenes and two carbonyls), ωB97M-V is off by a mean of 0.22 eV (2.3%), which passes the limit of 5% that was set beforehand, as do its trends."], "members": [{"member": "W(C6H6)", "note": "The singlet of W(C6H6) lies too close to its triplet to be sure of its spin.", "ωB97M-V": 5.81, "PBE0-D3(BJ)": 5.95, "r²SCAN-D4": 6.03, "B2GP-PLYP-D3(BJ)": 5.93, "CCSD(T)": 6.02}, {"member": "W(C6H6)(CO)2", "ωB97M-V": 6.82, "PBE0-D3(BJ)": 7.0, "r²SCAN-D4": 7.07, "B2GP-PLYP-D3(BJ)": 7.15}, {"member": "W(C6H6)(CO)3", "ωB97M-V": 7.19, "PBE0-D3(BJ)": 7.43, "r²SCAN-D4": 7.51, "B2GP-PLYP-D3(BJ)": 7.55}], "agreement": {"margin": 0.05, "all methods": {"on_each_member's_sign": {"agree": 3, "disagree": 0}, "on_each_pair's_order": {"agree": 3, "disagree": 0}}, "PBE0-D3(BJ) against ωB97M-V": {"on_each_member's_sign": {"agree": 3, "disagree": 0}, "on_each_pair's_order": {"agree": 3, "disagree": 0}, "mean_difference": 0.187, "mean_absolute_difference_as_percent_of_the_mean_size": 2.8, "mean_absolute_difference_in_changes_between_members_as_percent_of_their_mean_size": 7.2}, "r²SCAN-D4 against ωB97M-V": {"on_each_member's_sign": {"agree": 3, "disagree": 0}, "on_each_pair's_order": {"agree": 3, "disagree": 0}, "mean_difference": 0.263, "mean_absolute_difference_as_percent_of_the_mean_size": 4.0, "mean_absolute_difference_in_changes_between_members_as_percent_of_their_mean_size": 7.2}, "B2GP-PLYP-D3(BJ) against ωB97M-V": {"on_each_member's_sign": {"agree": 3, "disagree": 0}, "on_each_pair's_order": {"agree": 3, "disagree": 0}, "mean_difference": 0.27, "mean_absolute_difference_as_percent_of_the_mean_size": 4.1, "mean_absolute_difference_in_changes_between_members_as_percent_of_their_mean_size": 17.4}}}, {"quantity": "the adiabatic ionisation energy, in eV", "methods_and_checks": ["Single points in PySCF, in a triple-zeta basis with diffuse functions (quadruple zeta for CCSD(T)), on ωB97X-D3(BJ) structures, with a shared spin–orbit shift and, unless the value is vertical, zero-point energy. A member may never have been made. Each ion has the lowest form that any start reached. Other isomers weren't searched for, and may lie lower. The check that follows covers only the members that are marked as within it. On 23 measured adiabatic ionisation energies of transition metals' compounds (small oxides, carbonyls, Cp compounds and three monofluorides), ωB97M-V is off by a mean of 0.22 eV (2.9%), which passes the limit of 5% that was set beforehand, as do its trends."], "members": [{"member": "W(C6H6)", "note": "The singlet of W(C6H6) lies too close to its triplet to be sure of its spin.", "ωB97M-V": 5.82, "PBE0-D3(BJ)": 5.93, "r²SCAN-D4": 5.99, "B2GP-PLYP-D3(BJ)": 5.94, "CCSD(T)": 6.04}, {"member": "W(C6H6)(CO)2", "ωB97M-V": 6.61, "PBE0-D3(BJ)": 6.86, "r²SCAN-D4": 6.94, "B2GP-PLYP-D3(BJ)": 7.0}, {"member": "W(C6H6)(CO)3", "ωB97M-V": 7.03, "PBE0-D3(BJ)": 7.31, "r²SCAN-D4": 7.41, "B2GP-PLYP-D3(BJ)": 7.43}], "agreement": {"margin": 0.05, "all methods": {"on_each_member's_sign": {"agree": 3, "disagree": 0}, "on_each_pair's_order": {"agree": 3, "disagree": 0}}, "PBE0-D3(BJ) against ωB97M-V": {"on_each_member's_sign": {"agree": 3, "disagree": 0}, "on_each_pair's_order": {"agree": 3, "disagree": 0}, "mean_difference": 0.213, "mean_absolute_difference_as_percent_of_the_mean_size": 3.3, "mean_absolute_difference_in_changes_between_members_as_percent_of_their_mean_size": 14.0}, "r²SCAN-D4 against ωB97M-V": {"on_each_member's_sign": {"agree": 3, "disagree": 0}, "on_each_pair's_order": {"agree": 3, "disagree": 0}, "mean_difference": 0.293, "mean_absolute_difference_as_percent_of_the_mean_size": 4.5, "mean_absolute_difference_in_changes_between_members_as_percent_of_their_mean_size": 17.4}, "B2GP-PLYP-D3(BJ) against ωB97M-V": {"on_each_member's_sign": {"agree": 3, "disagree": 0}, "on_each_pair's_order": {"agree": 3, "disagree": 0}, "mean_difference": 0.303, "mean_absolute_difference_as_percent_of_the_mean_size": 4.7, "mean_absolute_difference_in_changes_between_members_as_percent_of_their_mean_size": 23.1}}}, {"quantity": "the adiabatic electron affinity, in eV", "methods_and_checks": ["Single points in PySCF, in a triple-zeta basis with diffuse functions (quadruple zeta for CCSD(T)), on ωB97X-D3(BJ) structures, with a shared spin–orbit shift and, unless the value is vertical, zero-point energy. A member may never have been made. Each ion has the lowest form that any start reached. Other isomers weren't searched for, and may lie lower. The check that follows covers only the members that are marked as within it. On 36 measured adiabatic electron affinities of transition metals' compounds (mostly oxides and carbonyls, with only two halides), ωB97M-V is off by a mean of 0.20 eV (9.8%), which passes the limit of 12% that was set beforehand, as do its trends."], "members": [{"member": "W(C6H6)", "note": "The singlet of W(C6H6) lies too close to its triplet to be sure of its spin. The quartet of W(C6H6)⁻ lies too close to its doublet to be sure of its spin.", "ωB97M-V": 0.81, "PBE0-D3(BJ)": 0.84, "r²SCAN-D4": 0.92, "B2GP-PLYP-D3(BJ)": 1.02, "CCSD(T)": 1.04}, {"member": "W(C6H6)(CO)2", "ωB97M-V": 1.35, "PBE0-D3(BJ)": 1.47, "r²SCAN-D4": 1.57, "B2GP-PLYP-D3(BJ)": 1.42}, {"member": "W(C6H6)(CO)3", "ωB97M-V": 0.28, "PBE0-D3(BJ)": 0.47, "r²SCAN-D4": 0.62, "B2GP-PLYP-D3(BJ)": 0.37}], "agreement": {"margin": 0.05, "all methods": {"on_each_member's_sign": {"agree": 3, "disagree": 0}, "on_each_pair's_order": {"agree": 3, "disagree": 0}}, "PBE0-D3(BJ) against ωB97M-V": {"on_each_member's_sign": {"agree": 3, "disagree": 0}, "on_each_pair's_order": {"agree": 3, "disagree": 0}, "mean_difference": 0.113, "mean_absolute_difference_as_percent_of_the_mean_size": 13.9, "mean_absolute_difference_in_changes_between_members_as_percent_of_their_mean_size": 15.0}, "r²SCAN-D4 against ωB97M-V": {"on_each_member's_sign": {"agree": 3, "disagree": 0}, "on_each_pair's_order": {"agree": 3, "disagree": 0}, "mean_difference": 0.223, "mean_absolute_difference_as_percent_of_the_mean_size": 27.5, "mean_absolute_difference_in_changes_between_members_as_percent_of_their_mean_size": 21.5}, "B2GP-PLYP-D3(BJ) against ωB97M-V": {"on_each_member's_sign": {"agree": 3, "disagree": 0}, "on_each_pair's_order": {"agree": 3, "disagree": 0}, "mean_difference": 0.123, "mean_absolute_difference_as_percent_of_the_mean_size": 15.2, "mean_absolute_difference_in_changes_between_members_as_percent_of_their_mean_size": 13.1}}}, {"quantity": "the peak of the total cross section for ionisation by electrons, in Å²", "methods_and_checks": ["The binary-encounter-Bethe (BEB) model, on PySCF's Hartree–Fock orbitals with its threshold moved to DFT's ionisation energy, or on G₀W₀'s levels from ωB97X-D3(BJ). Both have core potentials beyond Ne. On 1 measured peak cross section of a transition metal's compound, BEB on Hartree–Fock's levels is off by 0.30 Å² (2.0%), but that is too few to judge."], "members": [{"member": "W(C6H6)", "note": "The singlet of W(C6H6) lies too close to its triplet to be sure of its spin.", "BEB on Hartree–Fock's levels": 19.7, "BEB on G₀W₀'s levels": 22.2}, {"member": "W(C6H6)(CO)2", "BEB on Hartree–Fock's levels": 24.4, "BEB on G₀W₀'s levels": 27.9}, {"member": "W(C6H6)(CO)3", "BEB on Hartree–Fock's levels": 25.8, "BEB on G₀W₀'s levels": 30.0}], "agreement": {"BEB on G₀W₀'s levels against BEB on Hartree–Fock's levels": {"on_each_member's_sign": {"agree": 3, "disagree": 0}, "on_each_pair's_order": {"agree": 3, "disagree": 0}, "mean_difference": 3.4, "mean_absolute_difference_as_percent_of_the_mean_size": 14.6, "mean_absolute_difference_in_changes_between_members_as_percent_of_their_mean_size": 27.9}}}, {"quantity": "the mean static electronic polarisability, in Å³", "methods_and_checks": ["ωB97M-V without its VV10 term, in PySCF, with all electrons in x2c-TZVPPall and diffuse functions. The polarisability is the electronic part alone, from the dipole in small static fields. The check that follows covers only the members that are marked as within it. On 16 measured polarisabilities (of hydrides, halides, three metallocenes and OsO4), ωB97M-V is off by a mean of 0.31 Å³ (3.6%), which passes the limit of 6% that was set beforehand, as do its trends."], "members": [{"member": "W(C6H6)", "note": "The singlet of W(C6H6) lies too close to its triplet to be sure of its spin.", "ωB97M-V": 21.4}, {"member": "W(C6H6)(CO)2", "ωB97M-V": 21.1}, {"member": "W(C6H6)(CO)3", "ωB97M-V": 23.0}]}]}